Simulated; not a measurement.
{"subject": "Diffusion of one Pd adatom on Si(100)-(2×1), with one H on each dimer atom", "series": ["Adatoms on Si(100)-(2×1), with one H on each dimer atom, in which the adatom changes"], "substrate": "The cell has H₂₄Si₅₆ and one adatom, in 10.87 × 10.87 Å at 90°, and is 25.8 Å high. The slab was cut from the bulk crystal, with 7 atomic layers and an H-capped back. The lowest 2 layers and their H are held. Its lattice constants are r²SCAN+rVV10's. This is the flat monohydride, whereas a wafer that was last cleaned in HF is rougher and richer in H. The clean slab was relaxed in each semilocal method, also from one random shake, which found nothing lower by over 0.02 eV.", "method": {"r²SCAN+rVV10": "Plane-wave PAW in the DFT code, with a cutoff of 510 eV (the middle of a smooth one), 2 × 2 k-points shifted off Γ, Gaussian smearing of 0.01 eV extrapolated to zero, and a dipole correction. Spin is collinear, with a free moment. Each site and saddle is converged to 0.03 eV/Å on DFT's own forces, and each saddle's DFT curvature along its path is negative or nearly zero, unless a doubt says otherwise. Forces had an SCF tolerance of 1e-6 eV an atom, which is looser than the default. Each energy had the default, and the program's search for lower electronic states.", "rev-vdW-DF2": "Converged in the same way in the same cell, with a cutoff of 510 eV. Its points began at r²SCAN+rVV10's, and it had no search of its own for other sites or paths.", "PBEsol": "Converged in the same way in the same cell, with a cutoff of 510 eV. r²SCAN+rVV10's points didn't give its barriers, so it had a search of its own, from those paths.", "HSE06+D3(BJ)": "Single points on r²SCAN+rVV10's structures, at 510 eV, with the search for lower electronic states. D3 has its published weights, under which its coefficients can jump along a path, so the barriers are HSE06's without it. Only each route's highest saddle was repeated.", "search": "The learned potential PET-MAD-S v1.6.0 and then PET-OMAD-S v1.0.0, corrected to this case's 38 r²SCAN+rVV10 points, proposed the structures. From 15 unlike places it found 5 sites and traced 7 paths between sites. Exchange with the surface's atoms isn't covered. Every energy here is DFT's, but which sites a saddle joins, and the stability of each point in other directions, rest on that corrected potential. Two uncorrected potentials also relaxed starts on and between the surface's caps. DFT tried 4 proposals of theirs, which gave no site under the lowest until then. Routes that stop at a minimum beneath the surface weren't sought.", "left_out": "The energies have no zero-point or thermal part, and no spin–orbit coupling. The cell is neutral, and the surface has no defects but those named."}, "known_errors": ["Against 87 measured barriers on flat faces, mostly of metals, r²SCAN+rVV10's median error is 26% (0.08 eV), more often too high than too low, which misses our mark of 20%. Between cases that share an adatom or a substrate and differ by over 0.1 eV, it has the right order in 169 of 186 pairs, with a mean error of 47% of the mean difference. The measurements have errors too, and those of different laboratories sometimes differ severalfold. Only 9 of them aren't on metals (Ge(001), Si(001), TiO2(110), graphene), and there the median error is 31% (0.09 eV), or 26% in PBEsol.", "Against 26 measured adsorption energies of metal atoms, nearly all on metals, r²SCAN+rVV10's median error is 26% (0.53 eV; always guessing the measured median gives 15%), and it binds too strongly in 21. That misses our mark of 10%.", "A harder search from other starts, begun on another potential, was made for 19 random cases of this sort (4 slower ones, on the less symmetric faces above all, had not ended, and may do worse). It changed 1 of 18 barriers by over 0.03 eV (+0.12 eV), and 3 more had a value in only one of the searches. Rearranged structures are only met by chance, and it met one over 0.1 eV below the usual search's lowest in 4 of those cases. In one its lowest site was 0.1 eV (3%) lower.", "Thicker or wider slabs of this sort weren't tried with an adatom."], "meanings": "An adsorption energy is from the clean slab and the free atom, and is negative where the atom binds. A barrier for hopping is the highest saddle on the lowest route that was found from the adatom's lowest site to a copy of it, less that site's energy. A structure counts as rearranged, and not as a site, if an atom of the slab has left its place, or if the adatom lies over 2 Å below where it would touch the slab from above (by covalent radii). Hydrogen isn't counted in that height, and at a site the hydrogens may have turned, and one may have left its atom, by up to 4.2 Å.", "doubts": ["Some of these results are doubtful; see the notes after them."], "energies_eV": {"barrier for hopping, in the easiest direction": {"r²SCAN+rVV10": 0.505, "rev-vdW-DF2": 0.482, "PBEsol": 0.54, "HSE06": 0.492}, "barrier for hopping, in any other direction": {"r²SCAN+rVV10": 0.53, "rev-vdW-DF2": 0.523, "PBEsol": 0.616, "HSE06": 0.525}, "adsorption energy": {"r²SCAN+rVV10": -3.507, "rev-vdW-DF2": -3.138, "PBEsol": -3.784, "HSE06+D3(BJ)": -3.072}, "adsorption energy in the rearranged structure": {"r²SCAN+rVV10": -4.065}}, "agreement_between_methods": ["The barrier for hopping spans 0.058 eV among these 4 methods, or 11% of their mean size.", "The adsorption energy spans 0.712 eV among these 4 methods, or 21% of their mean size.", "They agree on the sign of each energy that more than one of them gives."], "rates_per_second": {"about": "At 25, 100, 250 and 400 °C, for crossing one copy of that saddle from the site that its barrier counts from, by transition-state theory with no tunnelling or recrossing. Every method takes r²SCAN+rVV10's prefactors, which treat the adatom alone, on a held slab, as a quantum harmonic oscillator. The prefactors haven't been checked against measurements, and an error of 0.1 eV in a barrier changes a rate 49-fold at 25 °C and 5.6-fold at 400 °C.", "hopping, in the easiest direction": {"prefactor": "3.5e12, 3.5e12, 3.5e12, 3.5e12 (from vibrations of 2.2, 4.5 and 4.6 THz at the site, and 2.6 and 4.9 THz across the saddle)", "r²SCAN+rVV10": "1.0e4, 5.3e5, 4.8e7, 5.8e8", "rev-vdW-DF2": "2.5e4, 1.1e6, 8.0e7, 8.6e8", "PBEsol": "2.6e3, 1.8e5, 2.2e7, 3.2e8", "HSE06": "1.7e4, 8.0e5, 6.4e7, 7.2e8", "fastest_over_slowest": "9.6, 6.1, 3.6, 2.7"}, "hopping, in any other direction": {"prefactor": "2.9e12, 2.9e12, 2.9e12, 2.8e12 (from vibrations of 2.2, 4.5 and 4.6 THz at the site, and 3.9 and 4.0 THz across the saddle)", "r²SCAN+rVV10": "3.2e3, 2.0e5, 2.2e7, 3.1e8", "rev-vdW-DF2": "4.2e3, 2.5e5, 2.6e7, 3.5e8", "PBEsol": "1.1e2, 1.4e4, 3.3e6, 7.0e7", "HSE06": "3.9e3, 2.3e5, 2.5e7, 3.3e8", "fastest_over_slowest": "37, 18, 7.9, 5"}}, "routes_in_r²SCAN+rVV10": {"barrier for hopping, in the easiest direction": "The route runs along the dimer rows. On the corrected potential the route has 1 move, of 3.8 Å, and advances by (-2.7, -2.7) Å.", "barrier for hopping, in any other direction": "The route runs across the dimer rows. On the corrected potential the route has 3 moves, of 2.0, 2.1 and 3.8 Å, and advances by (5.4, -5.4) Å."}, "sites_and_saddles_in_r²SCAN+rVV10": {"lowest site": {"nearest_neighbours_A": "2 H at 1.90, 3 Si at 2.36", "height_over_the_clean_slab's_outermost_atom_A": -0.35, "most_displaced_atom_of_the_slab": "H, by 0.13 Å", "adatom's_Bader_charge_e": -0.35, "adatom's_Hirshfeld_moment_muB": 0.0, "highest_filled_and_lowest_empty_level_at_the_sampled_k_points_from_the_vacuum_eV": {"r²SCAN+rVV10": [-5.08, -3.48], "HSE06+D3(BJ)": [-5.32, -3.31]}, "atoms_around_the_adatom_A": "Pd 0.00 0.00 0.00; H -1.13 -1.46 0.43; H 1.46 1.13 0.43; Si 1.93 0.83 -1.08; Si -0.83 -1.93 -1.08; Si 0.07 -0.07 -2.36; Si 0.87 -3.61 -1.05; Si 3.61 -0.87 -1.05; Si -1.36 1.36 -3.55; H 1.24 -3.98 0.35; H 3.98 -1.25 0.35"}, "saddle of the hop in the easiest direction": {"energy_over_the_lowest_site_eV": 0.505, "nearest_neighbours_A": "1 H at 1.94, 1 Si at 2.31, 1 Si at 2.34", "height_over_the_clean_slab's_outermost_atom_A": -0.75, "most_displaced_atom_of_the_slab": "H, by 0.16 Å", "adatom's_Bader_charge_e": -0.29, "adatom's_Hirshfeld_moment_muB": 0.0, "highest_filled_and_lowest_empty_level_at_the_sampled_k_points_from_the_vacuum_eV": {"r²SCAN+rVV10": [-4.97, -3.43], "HSE06+D3(BJ)": [-5.24, -3.25]}, "adatom's_rough_share_of_the_motion_along_the_path": 0.93, "atoms_around_the_adatom_A": "Pd 0.00 0.00 0.00; H 1.76 0.24 0.78; Si 0.37 -1.23 -1.92; Si 2.23 -0.23 -0.66; H -0.93 -2.64 0.75; Si -0.55 -3.00 -0.65; H -1.13 3.03 0.75; Si -1.05 0.20 -3.15; Si -2.45 1.63 -1.86; Si -1.52 3.41 -0.64; H -3.87 0.34 0.76; Si 3.15 1.53 -1.88"}, "saddle of the hop in another direction": {"energy_over_the_lowest_site_eV": 0.53, "nearest_neighbours_A": "2 Si at 2.35, 1 H at 2.44, 1 H at 2.45, 1 Si at 2.51", "height_over_the_clean_slab's_outermost_atom_A": -0.32, "most_displaced_atom_of_the_slab": "H, by 0.26 Å", "adatom's_Bader_charge_e": -0.3, "adatom's_Hirshfeld_moment_muB": 0.0, "highest_filled_and_lowest_empty_level_at_the_sampled_k_points_from_the_vacuum_eV": {"r²SCAN+rVV10": [-4.94, -3.52], "HSE06+D3(BJ)": [-5.19, -3.33]}, "adatom's_rough_share_of_the_motion_along_the_path": 0.86, "atoms_around_the_adatom_A": "Pd 0.00 0.00 0.00; Si 1.08 1.79 -1.08; Si -1.79 -1.08 -1.08; H 0.80 2.29 0.33; H -2.29 -0.80 0.33; Si -0.78 0.78 -2.25; Si 2.72 0.00 -1.05; Si 0.00 -2.72 -1.05; H 3.17 -0.38 0.33; H 0.38 -3.17 0.33; Si 1.79 -1.79 -2.27; Si 0.50 -0.50 -3.75"}, "rearranged structure": {"energy_over_the_lowest_site_eV": -0.557, "place": "beneath the surface", "nearest_neighbours_A": "2 Si at 2.43, 3 Si at 2.45, 1 Si at 2.72", "height_over_the_clean_slab's_outermost_atom_A": -2.63, "most_displaced_atom_of_the_slab": "H, by 0.26 Å", "adatom's_Bader_charge_e": -0.51, "adatom's_Hirshfeld_moment_muB": 0.0, "highest_filled_and_lowest_empty_level_at_the_sampled_k_points_from_the_vacuum_eV": {"r²SCAN+rVV10": [-5.03, -3.57]}, "atoms_around_the_adatom_A": "Pd 0.00 0.00 0.00; Si -0.41 -2.40 0.06; Si 2.40 0.41 0.06; Si 1.44 -1.44 1.34; Si 0.93 1.89 -1.25; Si -1.89 -0.93 -1.25; Si -0.48 0.48 -2.63; H 1.17 -1.17 2.78; Si -3.28 0.53 0.01; Si -0.53 3.28 0.01; Si -2.31 2.31 1.21; H -1.94 1.94 2.61; Si 0.89 -3.61 -1.45; Si 3.61 -0.89 -1.45"}}, "in_the_other_searches": {"PBEsol": {"lowest site": {"nearest_neighbours_A": "2 H at 1.84, 2 Si at 2.35, 1 Si at 2.37", "size_of_the_adatom's_moment_muB": 0.0}, "saddle of the easiest hop": {"nearest_neighbours_A": "1 H at 2.30, 1 H at 2.33, 2 Si at 2.35, 1 Si at 2.53", "size_of_the_adatom's_moment_muB": 0.0}}}, "clean_surface": {"band_edges_on_a_Γ_centred_2x2_mesh_from_the_vacuum_eV": {"r²SCAN+rVV10": [-5.19, -3.77], "HSE06+D3(BJ)": [-5.43, -3.59]}, "the_same_at_the_k_points_of_the_adatom's_runs,_which_can_miss_the_edges": {"r²SCAN+rVV10": [-5.24, -3.56], "HSE06+D3(BJ)": [-5.49, -3.37]}}, "free_atom": {"moment_muB": {"r²SCAN+rVV10": 0.0, "rev-vdW-DF2": 0.0, "PBEsol": 0.0, "HSE06+D3(BJ)": 0.0}}, "notes_on_the_results": {"doubts": ["Its lowest site leaves the surface's caps whole. One or two starts with the atom inside the surface's bonds to H gave no converged structure with such a bond open, which doesn't rule out a lower one.", "The search met a structure in which the atom has gone beneath the surface, or displaced or reacted with its atoms, and which is 0.56 eV lower in r²SCAN+rVV10 and 0.56 eV lower in PBEsol. So any barriers are those of a metastable adatom, and the barrier to that structure, which wasn't calculated, may be lower."]}, "run_times": ["r²SCAN+rVV10 relaxation of a clean slab (80 atoms): 49 s on 16 vCPUs (AMD EPYC).", "search for sites and paths on the learned potential PET-MAD-S v1.6.0 (81 atoms): 707 s on 8 vCPUs (AMD EPYC).", "r²SCAN+rVV10 single points that steer the search in the DFT code, 17 runs (81 atoms): 73 to 176 s each on 16 vCPUs (AMD EPYC, AMD EPYC 9755, Intel Xeon).", "search for sites and paths on the learned potential PET-OMAD-S v1.0.0, corrected to the DFT points so far, 6 runs (81 atoms): 295 to 1,018 s each on 8 vCPUs (AMD EPYC, Intel Xeon).", "r²SCAN+rVV10 points that settle a minimum, and its search for lower states, in the DFT code, 4 runs (81 atoms): 152 to 250 s each on 16 vCPUs (AMD EPYC, Intel Xeon).", "r²SCAN+rVV10 points that settle a saddle, and its search for lower states, in the DFT code, 3 runs (81 atoms): 156 to 182 s each on 16 vCPUs (AMD EPYC).", "search for sites between the caps, on the learned potential PET-MAD-S v1.6.0 (81 atoms): 70 s on 16 vCPUs (AMD EPYC).", "search for sites between the caps, on the learned potential PET-OMat-S v1.0.0 (81 atoms): 32 s on 16 vCPUs (Intel Xeon).", "r²SCAN+rVV10 single point of a clean slab, with the search for lower states, in the DFT code (80 atoms): 44 s on 16 vCPUs (AMD EPYC).", "r²SCAN+rVV10 states of a free atom in the DFT code (1 atoms): 108 s on 8 vCPUs (AMD EPYC).", "r²SCAN+rVV10 single point of a clean slab, for its band edges, in the DFT code (80 atoms): 6 s on one H200.", "r²SCAN+rVV10 points that settle a minimum, and its search for lower states, in the DFT code (81 atoms): 61 s on one H100.", "rev-vdW-DF2 relaxation of a clean slab, 2 runs (80 atoms): 25 to 51 s each on 16 vCPUs (AMD EPYC).", "rev-vdW-DF2 points that settle a minimum, and its search for lower states, in the DFT code (81 atoms): 36 s on one H100.", "PBEsol relaxation of a clean slab, 2 runs (80 atoms): 16 to 35 s each on 16 vCPUs (AMD EPYC).", "PBEsol points that settle a minimum, and its search for lower states, in the DFT code (81 atoms): 21 s on one H100.", "r²SCAN+rVV10 single points for the adatom's vibrations in the DFT code, 3 runs (81 atoms): 59 to 107 s each on 16 vCPUs (AMD EPYC, Intel Xeon 6975P-C).", "rev-vdW-DF2 single point of a clean slab, with the search for lower states, in the DFT code (80 atoms): 38 s on 16 vCPUs (AMD EPYC).", "rev-vdW-DF2 states of a free atom in the DFT code (1 atoms): 38 s on 8 vCPUs (AMD EPYC).", "rev-vdW-DF2 points that settle a minimum, and its search for lower states, in the DFT code (81 atoms): 102 s on 16 vCPUs (Intel Xeon).", "rev-vdW-DF2 points that settle a saddle, and its search for lower states, in the DFT code, 3 runs (81 atoms): 140 to 597 s each on 16 vCPUs (AMD EPYC, Intel Xeon).", "PBEsol single point of a clean slab, with the search for lower states, in the DFT code (80 atoms): 31 s on 16 vCPUs (AMD EPYC).", "PBEsol states of a free atom in the DFT code (1 atoms): 21 s on 8 vCPUs (AMD EPYC).", "PBEsol points that settle a minimum, and its search for lower states, in the DFT code, 2 runs (81 atoms): 145 to 181 s each on 16 vCPUs (AMD EPYC, Intel Xeon).", "PBEsol points that settle a saddle, and its search for lower states, in the DFT code, 4 runs (81 atoms): 101 to 418 s each on 16 vCPUs (AMD EPYC, Intel Xeon).", "PBEsol single points that steer the search in the DFT code, 6 runs (81 atoms): 48 to 135 s each on 16 vCPUs (AMD EPYC 9755, Intel Xeon 6975P-C).", "HSE06+D3(BJ) single point of a clean slab, with the search for lower states, in the DFT code (80 atoms): 23 s on one H200.", "HSE06+D3(BJ) states of a free atom in the DFT code (1 atoms): 50 s on 8 vCPUs (Intel Xeon).", "HSE06+D3(BJ) single point of a clean slab, for its band edges, in the DFT code (80 atoms): 9 s on one H200.", "HSE06+D3(BJ) single points, with the search for lower states, in the DFT code (81 atoms): 49 s on one H100."]}